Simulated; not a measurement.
{"formula": "Cu3Au", "space_group": "Pm-3m", "property": "relaxed structure and ground state", "method": {"name": "r²SCAN0", "program": "dft", "in_general": "The crystal is relaxed with density functional theory in a plane-wave PAW code, using r²SCAN0, a hybrid of r²SCAN with a quarter of exact exchange, with spin. DFT starts from a learned potential's guess (PET-MAD or PET-OMat) where that lies near the starting structure, and from the starting structure too where the guess goes far. A few collinear magnetic orders are tried wherever a moment survives, and the relaxation keeps the starting symmetry unless such an order lowers it. All this is at 0 K, for perfectly ordered crystals, without zero-point energy, spin–orbit coupling, a Hubbard U or long-range dispersion forces. Here r²SCAN relaxes each crystal first and searches its magnetic orders. r²SCAN0 then relaxes it again on a coarser k-mesh, and its energy is corrected to the usual mesh by the change that r²SCAN shows between the two. In HSE06, where we tested it, that leaves an error of about 2 meV per atom in an insulator, and up to 20 in a metal. Where both functionals give a crystal no moments and a gap of over 0.15 eV, and r²SCAN shows that the coarser mesh displaces its structure, that is corrected in the same way."}, "notes": ["r²SCAN0 began from r²SCAN's result, and ran on a coarser k-mesh. Its energy is corrected to the usual mesh by the change that r²SCAN shows between the two, which in a metal leaves it uncertain by 5 to 20 meV per atom."], "values": {"volume_Å3_per_atom": 13.11, "density_g_per_cm3": 12.27, "formation_energy_eV_per_atom": -0.076, "band_gap_eV": 0.0, "magnetic_order": "none"}, "structure": {"cell": {"a": 3.743}, "sites": [["Cu", "3c", 0, 0.5, 0.5], ["Au", "1a", 0, 0, 0]], "relaxed_in": "r²SCAN0", "starting_structure": "a measured one from the Crystallography Open Database", "before_relaxation": {"space_group": "Pm-3m", "cell": {"a": 3.74}, "sites": [["Cu", "3c", 0, 0.5, 0.5], ["Au", "1a", 0, 0, 0]]}}, "measured": ["Measured at an unlisted temperature: a = 3.740 Å (Crystal Structures, page 89, 1973; COD 9013496). The relaxed volume is 0.2% larger."], "notes_on_the_results": {"notes": ["Relaxed Cu₃Au: space group Pm-3m, 4 atoms in the primitive cell, 13.11 Å³ per atom, 12.27 g/cm³", "Neighbours: Cu has 8 Cu at 2.65 Å and 4 Au at 2.65 Å [cuboctahedron]. Au has 12 Cu at 2.65 Å [cuboctahedron]. The shortest Au–Au distance is 3.74 Å.", "Formation energy: −0.076 eV per atom, from fcc Cu (space group Fm-3m) and fcc Au (space group Fm-3m).", "Magnetism: no moments. No lower state with moments came from a search in r²SCAN.", "r²SCAN had relaxed the crystal to 13.02 Å³ per atom.", "Band gap (r²SCAN0): none, so it is a metal."]}, "run_times": {"this_calculation": ["r²SCAN single point, 6 runs (4 atoms): from 4 s (686 k-points, light settings) to 7 s (4,000 k-points) on 4 vCPUs (AMD EPYC), summing to 31 s.", "r²SCAN relaxation, 2 runs (4 atoms): 6 s (686 k-points, 5 steps) and 12 s (4,394 k-points, 4 steps) on 4 vCPUs (AMD EPYC).", "r²SCAN0 relaxation (4 atoms, 500 k-points, 4 steps): 90 s on 16 vCPUs (Intel Xeon).", "Together these used 27 vCPU-minutes."]}}